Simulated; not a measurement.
{"formula": "Na2UO4", "space_group": "Cmmm", "property": "band gap", "method": {"name": "HSE06, without phonons or spin–orbit coupling, but for the values that name the coupling", "program": "dft", "known_error": "In our three tests on gaps that end in an empty f level, HSE06 without spin–orbit coupling lay 0 to 1.1 eV above the measured optical gap."}, "notes": ["The change that spin–orbit coupling makes to the gap is from HSE06 made self-consistent with it.", "Coordinates of k are in the reciprocal axes of the conventional cell."], "caution": "The crystal's structure or ground state is in some doubt; see the notes after the results.", "structure": {"cell": {"a": 6.679, "b": 9.696, "c": 3.491}, "sites": [["Na", "4e", 0.25, 0.25, 0], ["U", "2c", 0.5, 0, 0.5], ["O", "4g", 0.306, 0, 0], ["O", "4j", 0, 0.3004, 0.5]], "relaxed_in": "r²SCAN", "starting_structure": "a calculated one from the Materials Project"}, "values": {"band_gap_eV": 4.02, "gap_type": "direct", "valence_top_at": "zone-boundary point k = (0, 1, 0)", "conduction_bottom_at": "zone-boundary point k = (0, 1, 0)", "least_direct_gap_eV": 4.02, "band_gap_with_spin_orbit_eV": 3.65, "least_direct_gap_with_spin_orbit_eV": 3.65}, "ground_state": {"method": "r²SCAN", "program": "dft", "energy_above_hull_meV_per_atom": 56, "band_gap_eV": 2.28, "band_gap_with_spin_orbit_eV": 1.97, "magnetic_order": "none"}, "notes_on_the_results": {"notes": ["The remaining notes are on the crystal's structure and ground state.", "The crystal lies 56 meV per atom above another structure of this formula, one from the Materials Project in space group Pbam."]}, "run_times": {"this_property": ["HSE06 single point with band energies, 2 runs (7 atoms): 16 s (45 k-points, bands at 1 k-point) and 40 s (105 k-points, bands at 5 k-points) on 16 vCPUs (AMD EPYC).", "HSE06+SOC single point with band energies (7 atoms, 45 k-points, bands at 1 k-point): 55 s on 16 vCPUs (AMD EPYC).", "Together these used 30 vCPU-minutes."]}}